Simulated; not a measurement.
{"formula": "CsVS2", "space_group": "C2/c", "property": "Bader charges", "method": {"name": "r²SCAN+rVV10, with Bader's analysis of the density", "program": "our DFT code", "known_error": "In our tests on over 100 crystals, our DFT code's and VASP's mean charges of an element differed by 0.01 e in the median, and by about 0.3 e at most, in perchlorates, where our DFT code's match a calculation with all the electrons."}, "notes": ["A Bader charge is not an oxidation state: in a salt it's usually smaller, and in an alloy it also counts how the atoms share the space.", "Our own script averages the atoms' charges, and gives any maximum of the density on a bond between two like atoms of a non-metal or metalloid to those atoms."], "caution": "The crystal's structure or ground state is in some doubt; see the notes after the results.", "structure": {"cell": {"a": 7.353, "b": 12.323, "c": 5.549, "beta": 111.68}, "sites": [["Cs", "4e", 0, 0.152, 0.25], ["V", "4e", 0, 0.5018, 0.25], ["S", "8f", 0.1839, 0.4009, 0.0939]], "relaxed_in": "r²SCAN+rVV10", "starting_structure": "a calculated one, made by putting other elements into a structure from the Materials Project or the Crystallography Open Database and relaxing it with the learned potential PET-OMat"}, "values": {"mean_charges_e": {"Cs": 0.82, "V": 1.36, "S": -1.09}, "mean_basin_volumes_Å3": {"Cs": 37.9, "V": 11.1, "S": 33.9}}, "ground_state": {"method": "r²SCAN+rVV10", "program": "our DFT code", "energy_above_hull_meV_per_atom": 66, "magnetic_order": "none"}, "notes_on_the_results": {"notes": ["The remaining notes are on the crystal's structure and ground state.", "In r²SCAN+rVV10, a gap as narrow as this crystal's is often half the real one, or less."]}, "run_times": {"this_property": ["Our DFT code, r²SCAN+rVV10 single point with Bader charges (8 atoms, 162 k-points): 33 s on 4 vCPUs (Intel Xeon)."]}}